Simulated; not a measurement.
{"formula": "TaPd9Sn2", "space_group": "P4/mmm", "property": "Bader charges", "method": {"name": "r²SCAN, with Bader's analysis of the density", "program": "our DFT code", "known_error": "In our tests on over 100 crystals, our DFT code's and VASP's mean charges of an element differed by 0.01 e in the median, and by about 0.3 e at most, in perchlorates, where our DFT code's match a calculation with all the electrons."}, "notes": ["Sites are numbered by element in the order of the structure's list, and are given only where an element's atoms differ by 0.05 e or more.", "A Bader charge is not an oxidation state: in a salt it's usually smaller, and in an alloy it also counts how the atoms share the space.", "Our own script averages the atoms' charges, and gives any maximum of the density on a bond between two like atoms of a non-metal or metalloid to those atoms.", "Electrons between the atoms, as in an electride, count as an atom's unless the density has a maximum there.", "The values leave out spin–orbit coupling."], "values": {"mean_charges_e": {"Ta": 1.64, "Pd": -0.36, "Sn": 0.81}, "charges_of_unlike_sites_e": {"Pd1": -0.44, "Pd2": -0.3, "Pd3": -0.32, "Pd4": -0.39}, "mean_basin_volumes_Å3": {"Ta": 12.8, "Pd": 16.1, "Sn": 15.8}}, "structure": {"cell": {"a": 3.972, "c": 11.98}, "sites": [["Ta", "1a", 0, 0, 0], ["Pd", "1c", 0.5, 0.5, 0], ["Pd", "2e", 0, 0.5, 0.5], ["Pd", "2h", 0.5, 0.5, 0.3287], ["Pd", "4i", 0, 0.5, 0.1578], ["Sn", "2g", 0, 0, 0.3353]], "relaxed_in": "r²SCAN", "starting_structure": "a calculated one from the Alexandria database"}, "ground_state": {"method": "r²SCAN", "program": "our DFT code", "energy_above_hull_meV_per_atom": 3, "magnetic_order": "none"}, "run_times": {"this_property": ["Our DFT code, r²SCAN single point with Bader charges (12 atoms, 486 k-points): 35 s on 4 vCPUs (AMD EPYC)."]}}